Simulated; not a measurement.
{"formula": "Mg3MoO6", "space_group": "R3", "property": "Seebeck coefficient against doping and temperature", "of": {"carriers": "holes"}, "method": {"name": "Boltzmann equation at a constant relaxation time, on r²SCAN's bands with spin–orbit coupling", "program": "Our DFT code and BoltzTraP2 26.3.1", "known_error": "In our only tests with gaps over 1 eV in r²SCAN, on three oxides and TiCoSb, whose gaps reach 2.2 eV, it fell short of all 14 measured coefficients, typically by a third."}, "notes": ["BoltzTraP2 interpolated the bands from 207 k-points that symmetry leaves distinct, and misses further points near the edges by about 1 meV.", "Each mass is that of one parabolic band with as many holes and the same conductivity or Seebeck coefficient.", "The values without an axis are for grains of all orientations side by side.", "While one sign of carrier conducts, the coefficient depends on how the relaxation time changes with energy, and not on its length. The second set of values has scattering in proportion to the density of states, which in doped crystals missed measurements by more, nearly always falling short, and sometimes had the wrong sign.", "Doping only moves the Fermi level in the static crystal's bands, which is crude at 10²¹ per cm³. Phonon drag and polarons are left out, and whether the crystal can be so doped or so heated isn't calculated.", "The remaining notes are on the crystal's structure and ground state.", "The gap in r²SCAN is typically 20 to 30% too narrow, by our tests."], "caution": "Some of these results are doubtful; see the notes after them.", "values": {"net_doping_per_cm3": [1e+18, 1e+19, 1e+20, 1e+21], "seebeck_coefficient_microvolt_per_K": {"300 K": [701, 504, 314, 161], "600 K": [828, 629, 432, 242], "900 K": [871, 673, 475, 278]}, "seebeck_coefficient_with_scattering_by_density_of_states_microvolt_per_K": {"300 K": [574, 377, 190, 58], "600 K": [721, 523, 327, 148], "900 K": [797, 599, 401, 211]}, "seebeck_coefficient_by_axis_microvolt_per_K": {"a": {"300 K": [702, 504, 314, 162], "600 K": [828, 629, 432, 242], "900 K": [869, 671, 473, 276]}, "c": {"300 K": [700, 503, 313, 158], "600 K": [828, 630, 433, 244], "900 K": [888, 690, 493, 298]}}, "conductivity_over_relaxation_time_1e18_per_ohm_m_s": {"300 K": [0.0081, 0.081, 0.78, 6.4], "600 K": [0.005, 0.05, 0.49, 4.6], "900 K": [0.0036, 0.036, 0.36, 3.4]}, "conductivity_over_relaxation_time_by_axis_1e18_per_ohm_m_s": {"a": {"300 K": [0.011, 0.11, 1.0, 8.6], "600 K": [0.0066, 0.066, 0.66, 6.1], "900 K": [0.0048, 0.048, 0.47, 4.5]}, "c": {"300 K": [0.0027, 0.027, 0.26, 2.1], "600 K": [0.0016, 0.016, 0.16, 1.5], "900 K": [0.0012, 0.012, 0.12, 1.2]}}, "fermi_level_below_the_valence_band_top_eV": {"300 K": [-0.14, -0.08, -0.01, 0.06], "600 K": [-0.36, -0.24, -0.12, 0.0], "900 K": [-0.61, -0.43, -0.26, -0.07]}, "conductivity_mass_in_electron_masses": {"300 K": [3.5, 3.5, 3.6, 4.4], "600 K": [5.7, 5.7, 5.7, 6.2], "900 K": [7.9, 7.9, 7.9, 8.3]}, "seebeck_mass_in_electron_masses": {"300 K": [5.0, 5.0, 5.3, 6.8], "600 K": [6.7, 6.7, 6.7, 6.9], "900 K": [6.2, 6.2, 6.2, 6.1]}, "highest_power_factor_over_relaxation_time_1e10_W_per_m_K2_s": {"300 K": 17, "600 K": 27, "900 K": 26}, "doping_at_that_power_factor_per_cm3": {"300 K": 1e+21, "600 K": 1e+21, "900 K": 1e+21}, "seebeck_coefficient_at_that_power_factor_microvolt_per_K": {"300 K": 161, "600 K": 242, "900 K": 278}, "gap_of_these_bands_eV": 2.79}, "structure": {"cell": {"a": 5.125, "c": 13.8}, "sites": [["Mg", "3a", 0, 0, 0], ["Mg", "3a", 0, 0, 0.2163], ["Mg", "3a", 0, 0, 0.505], ["Mo", "3a", 0, 0, 0.7085], ["O", "9b", 0.034, 0.3337, 0.7737], ["O", "9b", 0.0453, 0.6736, 0.2799]], "relaxed_in": "r²SCAN", "starting_structure": "a calculated one from the Alexandria database"}, "ground_state": {"method": "r²SCAN", "program": "our DFT code", "energy_above_hull_meV_per_atom": 44, "magnetic_order": "none"}, "repeats": [{"of": "Boltzmann transport at a constant relaxation time", "report": ["It rests on VASP's bands in r²SCAN, with spin–orbit coupling. Only the bands were repeated. Any amount by which they were moved apart is set by the first code's gaps, and is unchecked. The interpolation, the sums and what is assumed of the scattering are the same for both codes.", "The bands then have a gap of 2.78 eV.", "At the same dopings, the Seebeck coefficients in μV/K are 702, 505, 315 and 163 at 300 K; 829, 630, 433 and 243 at 600 K; 872, 674, 476 and 279 at 900 K.", "The doped conductivities over the relaxation time, in 10¹⁸/(Ω m s), are 0.0081, 0.081, 0.78 and 6.4 at 300 K; 0.0049, 0.049, 0.49 and 4.5 at 600 K; 0.0036, 0.036, 0.35 and 3.4 at 900 K."], "run_times": {"this_calculation": ["BoltzTraP2, band interpolation and Boltzmann transport (10 atoms, 22 bands, 207 irreducible k-points): 11 s on 4 vCPUs (AMD EPYC).", "BoltzTraP2, band interpolation and search for valleys (10 atoms, 22 bands, 207 irreducible k-points): 3 s on 4 vCPUs (AMD EPYC)."]}}], "notes_on_the_results": {"notes": ["The bands have a gap of 2.79 eV, against a gap of 2.82 eV without spin–orbit coupling.", "Within 0.3 eV of their top, the valence bands have maxima at a point near k = (0, 0, 0.68) (2 valleys, in one spin–orbit branch), at a point near k = (0, 0, 0.68) (2 valleys, in one spin–orbit branch, 0.03 eV lower), at Γ (one valley, 0.06 eV lower), at the zone-boundary point k = (0, 0, 1.5) (one valley, 0.12 eV lower) and further off at other points. Here k is in the reciprocal axes of the conventional cell. Valleys with a barrier of under 15 meV between them count as one. Where the coupling parts the spins, a valley that is named for a point may lie beside it.", "The highest power factor is sought among the dopings of 10¹⁷ to 10²¹ per cm³ that give the coefficient the carriers' own sign, and leave the Fermi level within 0.5 eV of the gap. At 300, 600 and 900 K it is still rising at one of those limits."]}, "run_times": {"this_property": ["Our DFT code, r²SCAN+SOC single point with band energies, 2 runs (10 atoms, 98 k-points): 12 s (bands at 74 k-points) and 19 s (bands at 173 k-points) on 16 vCPUs (AMD EPYC).", "BoltzTraP2, band interpolation and Boltzmann transport (10 atoms, 22 bands, 207 irreducible k-points): 14 s on 4 vCPUs (AMD EPYC).", "BoltzTraP2, band interpolation and search for valleys (10 atoms, 22 bands, 207 irreducible k-points): 4 s on 4 vCPUs (AMD EPYC).", "Together these used 9.5 vCPU-minutes."]}}